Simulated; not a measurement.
{"formula": "ZnP3O9", "space_group": "Cc", "property": "phonon spectrum", "method": {"name": "harmonic phonons by finite displacements in r²SCAN", "program": "The DFT code for the forces and phonopy 4.13 for the interpolation, with our own scripts for the force constants and sums", "known_error": "In our tests on crystals that r²SCAN makes magnetic metals, the highest optical frequency at Γ, without any longitudinal shift, was typically 4% from the measured one and at worst 19% (12 crystals), but it gave a stable ferromagnet (hcp Co) a large imaginary mode in two programs."}, "notes": ["The force constants are from frozen waves at 6 distinct wavevectors, on a superlattice that is at least 13 Å across. The softest waves were calculated again with more k-points.", "The electrons are smeared by 0.15 eV, which weakens any anomaly that comes from the Fermi surface.", "The sums over the modes are given whether or not the crystal survives to each temperature, and leave out anharmonicity, thermal expansion, the electrons' part and the spins' part.", "The k-points can move a metal's low modes far: in our tests a denser mesh raised one by half in one metal, and made a large imaginary one real in another.", "The spectrum is that of this magnetic state, and weak moments that the real metal lacks could hide an instability.", "An instability that the Fermi surface causes between the calculated wavevectors could be missed, as could a weak one to a uniform strain.", "The Debye temperature is that of a Debye spectrum with the same mean frequency, and can lie far from the usual one, which rests on the sound waves.", "The dispersion's lines are in the reciprocal axes of the conventional cell, and run from Γ up to the wave that doubles the primitive cell. A point with * is interpolated, which is least sure for the lowest branches, and can make a real mode imaginary.", "Wavevectors q are in the reciprocal axes of the conventional cell.", "The remaining notes are on the crystal's structure and ground state.", "r²SCAN can give a metal moments that are too large, or that the real one lacks, and can choose the wrong order."], "caution": "Some of these results are doubtful; see the notes after them.", "values": {"has_imaginary_modes": false, "highest_frequency_cm-1": 1178, "optical_frequencies_at_gamma_cm-1": [71, 76, 87, 102, 103, 111, 114, 118, 135, 138, 144, 148, 153, 172, 173, 176, 186, 197, 211, 228, 241, 245, 254, 261, 267, 286, 289, 315, 330, 332, 344, 349, 350, 361, 367, 388, 390, 397, 412, 413, 426, 428, 438, 455, 467, 469, 477, 499, 504, 536, 536, 627, 662, 663, 708, 738, 764, 933, 939, 960, 966, 1000, 1000, 1076, 1076, 1100, 1105, 1112, 1123, 1138, 1148, 1149, 1156, 1163, 1178], "frequencies_at_zone_boundary_cm-1": {"q = (1, 0, 0)": [47, 66, 70, 83, 86, 90, 94, 102, 108, 118, 129, 136, 140, 142, 146, 154, 167, 174, 184, 191, 202, 209, 227, 233, 241, 244, 260, 269, 289, 307, 307, 325, 336, 338, 339, 357, 361, 364, 383, 397, 397, 407, 410, 430, 432, 443, 453, 467, 468, 475, 494, 505, 539, 540, 625, 662, 669, 712, 738, 760, 934, 939, 955, 960, 1006, 1006, 1069, 1084, 1100, 1102, 1125, 1127, 1135, 1141, 1153, 1155, 1161, 1174], "q = (0, 0, 1/2)": [47, 47, 62, 62, 72, 72, 88, 88, 105, 105, 122, 122, 144, 144, 155, 155, 172, 172, 186, 186, 197, 197, 233, 233, 247, 247, 267, 267, 296, 296, 326, 326, 340, 340, 346, 346, 365, 365, 384, 384, 403, 403, 413, 413, 443, 443, 461, 461, 468, 468, 505, 505, 537, 537, 640, 640, 688, 688, 753, 753, 938, 938, 957, 957, 1002, 1002, 1076, 1076, 1106, 1106, 1123, 1123, 1141, 1141, 1154, 1154, 1167, 1167], "q = (1/2, 1/2, 1/2)": [53, 72, 76, 81, 82, 89, 103, 107, 109, 115, 121, 130, 136, 140, 147, 153, 157, 163, 182, 192, 199, 208, 230, 236, 239, 245, 260, 266, 289, 292, 315, 325, 337, 337, 342, 351, 364, 365, 384, 392, 400, 411, 422, 426, 440, 447, 460, 461, 467, 468, 494, 501, 537, 542, 626, 632, 693, 699, 751, 756, 935, 936, 957, 966, 999, 1006, 1078, 1082, 1098, 1107, 1117, 1124, 1133, 1143, 1146, 1155, 1165, 1175], "q = (1, 0, 1/2)": [61, 61, 75, 75, 90, 90, 99, 99, 119, 119, 135, 135, 140, 140, 154, 154, 175, 175, 177, 177, 204, 204, 231, 231, 244, 244, 264, 264, 290, 290, 318, 318, 339, 339, 348, 348, 363, 363, 383, 383, 405, 405, 425, 425, 443, 443, 455, 455, 468, 468, 501, 501, 538, 538, 636, 636, 695, 695, 751, 751, 935, 935, 965, 965, 1004, 1004, 1077, 1077, 1102, 1102, 1120, 1120, 1137, 1137, 1153, 1153, 1170, 1170], "q = (1/2, 1/2, 0)": [62, 65, 70, 78, 85, 88, 89, 97, 111, 111, 121, 136, 138, 143, 150, 160, 164, 173, 179, 188, 200, 205, 224, 239, 240, 246, 260, 266, 290, 294, 310, 329, 331, 339, 350, 357, 361, 371, 380, 388, 399, 409, 417, 428, 440, 448, 450, 469, 470, 475, 489, 500, 537, 542, 617, 652, 669, 712, 749, 758, 933, 940, 956, 966, 997, 1009, 1075, 1086, 1102, 1109, 1117, 1125, 1134, 1138, 1150, 1155, 1165, 1170]}, "dispersion_cm-1": {"(ζ, 0, 0)": {"ζ = 0": [0, 0, 0, 71, 76, 87, 102, 103, 111, 114, 118, 135, 138, 144, 148, 153, 172, 173, 176, 186, 197, 211, 228, 241, 245, 254, 261, 267, 286, 289, 315, 330, 332, 344, 349, 350, 361, 367, 388, 390, 397, 412, 413, 426, 428, 438, 455, 467, 469, 477, 499, 504, 536, 536, 627, 662, 663, 708, 738, 764, 933, 939, 960, 966, 1000, 1000, 1076, 1076, 1100, 1105, 1112, 1123, 1138, 1148, 1149, 1156, 1163, 1178], "ζ = 1/2*": [41, 45, 57, 60, 70, 91, 92, 107, 112, 122, 126, 135, 139, 144, 153, 155, 167, 171, 184, 187, 196, 211, 228, 240, 242, 245, 265, 265, 287, 297, 310, 332, 336, 342, 345, 349, 362, 363, 385, 394, 398, 409, 411, 429, 430, 440, 454, 468, 468, 476, 496, 504, 538, 538, 626, 661, 668, 710, 738, 762, 934, 939, 958, 963, 1003, 1004, 1073, 1081, 1100, 1104, 1117, 1124, 1139, 1141, 1154, 1159, 1167, 1169], "ζ = 1": [47, 66, 70, 83, 86, 90, 94, 102, 108, 118, 129, 136, 140, 142, 146, 154, 167, 174, 184, 191, 202, 209, 227, 233, 241, 244, 260, 269, 289, 307, 307, 325, 336, 338, 339, 357, 361, 364, 383, 397, 397, 407, 410, 430, 432, 443, 453, 467, 468, 475, 494, 505, 539, 540, 625, 662, 669, 712, 738, 760, 934, 939, 955, 960, 1006, 1006, 1069, 1084, 1100, 1102, 1125, 1127, 1135, 1141, 1153, 1155, 1161, 1174]}, "(0, ζ, 0)": {"ζ = 0": [0, 0, 0, 71, 76, 87, 102, 103, 111, 114, 118, 135, 138, 144, 148, 153, 172, 173, 176, 186, 197, 211, 228, 241, 245, 254, 261, 267, 286, 289, 315, 330, 332, 344, 349, 350, 361, 367, 388, 390, 397, 412, 413, 426, 428, 438, 455, 467, 469, 477, 499, 504, 536, 536, 627, 662, 663, 708, 738, 764, 933, 939, 960, 966, 1000, 1000, 1076, 1076, 1100, 1105, 1112, 1123, 1138, 1148, 1149, 1156, 1163, 1178], "ζ = 1/2*": [52, 63, 71, 78, 84, 95, 99, 104, 112, 116, 119, 127, 135, 141, 151, 156, 162, 170, 180, 184, 199, 212, 226, 235, 243, 246, 260, 265, 290, 295, 307, 327, 337, 341, 348, 353, 366, 368, 378, 389, 401, 408, 418, 429, 438, 449, 450, 469, 471, 474, 490, 500, 538, 542, 616, 651, 670, 712, 750, 757, 933, 939, 957, 965, 1001, 1005, 1075, 1087, 1103, 1109, 1116, 1125, 1129, 1144, 1146, 1156, 1160, 1175], "ζ = 1": [47, 66, 70, 83, 86, 90, 94, 102, 108, 118, 129, 136, 140, 142, 146, 154, 167, 174, 184, 191, 202, 209, 227, 233, 241, 244, 260, 269, 289, 307, 307, 325, 336, 338, 339, 357, 361, 364, 383, 397, 397, 407, 410, 430, 432, 443, 453, 467, 468, 475, 494, 505, 539, 540, 625, 662, 669, 712, 738, 760, 934, 939, 955, 960, 1006, 1006, 1069, 1084, 1100, 1102, 1125, 1127, 1135, 1141, 1153, 1155, 1161, 1174]}, "(0, 0, ζ)": {"ζ = 0": [0, 0, 0, 71, 76, 87, 102, 103, 111, 114, 118, 135, 138, 144, 148, 153, 172, 173, 176, 186, 197, 211, 228, 241, 245, 254, 261, 267, 286, 289, 315, 330, 332, 344, 349, 350, 361, 367, 388, 390, 397, 412, 413, 426, 428, 438, 455, 467, 469, 477, 499, 504, 536, 536, 627, 662, 663, 708, 738, 764, 933, 939, 960, 966, 1000, 1000, 1076, 1076, 1100, 1105, 1112, 1123, 1138, 1148, 1149, 1156, 1163, 1178], "ζ = 1/4*": [30, 32, 49, 63, 68, 78, 98, 99, 106, 112, 119, 133, 136, 145, 150, 156, 171, 172, 182, 189, 196, 203, 230, 238, 246, 247, 265, 268, 290, 294, 317, 332, 335, 342, 347, 349, 364, 366, 386, 386, 399, 409, 412, 419, 433, 446, 456, 465, 467, 474, 502, 505, 536, 537, 630, 651, 675, 701, 743, 761, 935, 939, 958, 963, 1001, 1001, 1076, 1076, 1102, 1106, 1117, 1123, 1140, 1145, 1153, 1155, 1161, 1175], "ζ = 1/2": [47, 47, 62, 62, 72, 72, 88, 88, 105, 105, 122, 122, 144, 144, 155, 155, 172, 172, 186, 186, 197, 197, 233, 233, 247, 247, 267, 267, 296, 296, 326, 326, 340, 340, 346, 346, 365, 365, 384, 384, 403, 403, 413, 413, 443, 443, 461, 461, 468, 468, 505, 505, 537, 537, 640, 640, 688, 688, 753, 753, 938, 938, 957, 957, 1002, 1002, 1076, 1076, 1106, 1106, 1123, 1123, 1141, 1141, 1154, 1154, 1167, 1167]}}, "density_of_states": {"bin_width_cm-1": 100, "percent_of_modes": [9, 17, 12, 13, 14, 4, 4, 4, 0, 6, 5, 13]}, "mean_frequency_cm-1": 491, "mean_frequency_by_element_cm-1": {"Zn": 160, "P": 572, "O": 501}, "debye_temperature_of_the_mean_frequency_K": 943, "widest_gap_cm-1": 169, "branch_groups": [{"branches": 22, "range_cm-1": [0, 213], "kinetic_energy_percent": {"O": 60, "Zn": 23, "P": 17}}, {"branches": 6, "range_cm-1": [224, 269], "kinetic_energy_percent": {"O": 76, "Zn": 12, "P": 12}}, {"branches": 22, "range_cm-1": [285, 477], "kinetic_energy_percent": {"O": 79, "P": 20}}, {"branches": 2, "range_cm-1": [489, 506], "kinetic_energy_percent": {"O": 69, "P": 30}}, {"branches": 2, "range_cm-1": [535, 542], "kinetic_energy_percent": {"O": 75, "P": 25}}, {"branches": 4, "range_cm-1": [616, 712], "kinetic_energy_percent": {"P": 55, "O": 45}}, {"branches": 2, "range_cm-1": [738, 764], "kinetic_energy_percent": {"P": 72, "O": 28}}, {"branches": 2, "range_cm-1": [933, 940], "kinetic_energy_percent": {"O": 86, "P": 14}}, {"branches": 2, "range_cm-1": [955, 968], "kinetic_energy_percent": {"O": 84, "P": 16}}, {"branches": 2, "range_cm-1": [997, 1009], "kinetic_energy_percent": {"O": 80, "P": 20}}, {"branches": 2, "range_cm-1": [1069, 1087], "kinetic_energy_percent": {"O": 89, "P": 11}}, {"branches": 10, "range_cm-1": [1098, 1178], "kinetic_energy_percent": {"O": 68, "P": 32}}], "zero_point_energy_meV_per_atom": 91.4, "vibrational_free_energy_meV_per_atom": {"50 K": 91, "100 K": 90, "200 K": 81, "298 K": 66, "600 K": -11, "1000 K": -164}, "vibrational_entropy_J_per_K_mol_atoms": {"50 K": 1.5, "100 K": 4.8, "200 K": 11.6, "298 K": 17.5, "600 K": 30.8, "1000 K": 42.3}, "isochoric_heat_capacity_J_per_K_mol_atoms": {"50 K": 3.0, "100 K": 7.0, "200 K": 12.8, "298 K": 16.3, "600 K": 21.4, "1000 K": 23.5}, "isochoric_specific_heat_at_298_K_J_per_g_K": 0.701, "mean_on_site_force_constant_N_per_m": {"Zn": 123, "P": 834, "O": 359}, "rms_displacement_along_one_axis_at_298_K_Å": {"Zn": 0.099, "P": 0.091, "O": 0.121}, "rms_displacement_along_one_axis_at_0_K_Å": {"Zn": 0.045, "P": 0.045, "O": 0.064}, "rms_displacement_by_axis_at_298_K_Å": {"Zn": {"a": 0.095, "b": 0.102, "c": 0.094}, "P": {"a": 0.087, "b": 0.088, "c": 0.087}, "O": {"a": 0.115, "b": 0.121, "c": 0.116}}}, "structure": {"cell": {"a": 13.198, "b": 6.543, "c": 9.442, "beta": 127.51}, "sites": [["Zn", "4a", 0, 0.2331, 0], ["P", "4a", 0.1394, 0.4147, 0.825], ["P", "4a", 0.2567, 0.0624, 0.7701], ["P", "4a", 0.3579, 0.3951, 0.6727], ["O", "4a", 0.0363, 0.3422, 0.8331], ["O", "4a", 0.096, 0.4877, 0.1527], ["O", "4a", 0.1347, 0.0073, 0.1012], ["O", "4a", 0.2273, 0.4248, 0.4787], ["O", "4a", 0.2359, 0.2346, 0.8709], ["O", "4a", 0.3379, 0.1748, 0.7206], ["O", "4a", 0.3402, 0.0935, 0.4083], ["O", "4a", 0.3644, 0.4504, 0.2943], ["O", "4a", 0.4698, 0.3875, 0.6708]], "relaxed_in": "r²SCAN", "starting_structure": "a calculated one from the Alexandria database"}, "ground_state": {"method": "r²SCAN", "program": "dft", "energy_above_hull_meV_per_atom": 98, "magnetic_order": "ferromagnetic"}, "notes_on_the_results": {"notes": ["The zone's boundary is listed only where a wave doubles the cell. The softest mode there has 75% of its kinetic energy on O and 22% on P. O moves furthest.", "It's calculated as a metal, without LO–TO splitting, so if the real crystal has a gap, the top of each band of modes may be too low.", "The forces are those of its calculated ferromagnetic order at 0 K.", "The remaining notes are on the crystal's structure and ground state.", "The ground state's Fermi level lies about 0.3 eV below a gap of about 5.8 eV, with 2 holes between them for every 26 atoms. The crystal's carriers and moments are those of holes in its anions' p bands. A functional without exact exchange spreads such holes too far, and so can a hybrid on the same symmetric structure. A real crystal would probably trap them, on single anions or in bonds between two, and not be a magnetic metal."]}, "run_times": {"this_property": ["r²SCAN single point, 509 runs (spin-polarised): from 25 s (26 atoms, 128 k-points) to 11 min (52 atoms, 180 k-points) on 16 vCPUs, summing to 26 h.", "phonopy, phonon spectrum and thermal properties from given force constants (26 atoms): 3 s on 4 vCPUs (AMD EPYC).", "phonopy, phonon density of states from given force constants (26 atoms): 3 s on 4 vCPUs (AMD EPYC).", "phonopy, phonon dispersion from given force constants (26 atoms): 2 s on 4 vCPUs (AMD EPYC).", "Together these used 419 vCPU-hours."]}}